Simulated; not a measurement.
{"material": "amorphous Ge₂₉Si₂₄Te₃₁Se₁₆", "nominal_atomic_percent": {"Ge": 29.0, "Se": 16.0, "Si": 24.0, "Te": 31.0}, "how_its_cells_were_made": "A learned potential (a NEP) cooled 6 melts of about 100 atoms (starting temperature 1200 K) at 0.7 K/ps, under 0.3 GPa, and another, PET-MAD, annealed them. VASP, in r²SCAN+rVV10 without spin, then relaxed each glass's atoms and volume at 0 K. The melts were cooled under a load, which was chosen to bring six trial glasses near their measured densities. So fast a quench leaves more disorder than a real glass has, and the composition may really crystallise or unmix.", "cell": "Number 3 of 6. One cell's values scatter about the glass's.", "atoms_in_the_cell": {"Ge": 29, "Se": 16, "Si": 24, "Te": 31}, "structure": {"method": "A learned potential's quench, last relaxed in r²SCAN+rVV10 by our DFT code.", "cubic_cell_side_angstrom": 14.329, "positions_angstrom": {"Ge": [[10.71, 3.16, 9.75], [1.96, 2.3, 0.28], [10.27, 12.35, 11.84], [11.92, 11.24, 1.82], [5.45, 9.29, 7.8], [3.03, 3.49, 10.87], [14.04, 0.16, 3.51], [5.57, 3.82, 10.64], [3.83, 13.71, 2.15], [0.08, 4.57, 2.29], [3.9, 0.49, 4.42], [8.8, 4.47, 8.77], [1.69, 1.62, 4.02], [11.65, 13.82, 6.43], [8.98, 5.8, 6.67], [9.44, 8.34, 9.13], [12.14, 2.06, 4.07], [4.0, 4.44, 3.32], [10.9, 3.21, 2.26], [9.38, 11.22, 5.31], [12.62, 2.26, 8.27], [3.74, 13.57, 6.65], [7.87, 6.31, 10.17], [13.27, 10.26, 3.87], [1.21, 11.32, 4.36], [13.68, 7.82, 3.83], [12.84, 3.45, 0.76], [11.48, 10.05, 8.86], [8.43, 13.76, 2.11]], "Se": [[11.34, 6.32, 6.67], [9.58, 6.84, 13.6], [11.72, 13.71, 13.17], [7.87, 0.38, 4.32], [4.15, 7.46, 6.92], [13.48, 7.45, 10.17], [1.23, 9.74, 8.1], [5.62, 6.06, 9.53], [13.98, 2.11, 11.6], [0.29, 11.05, 11.2], [11.32, 4.73, 11.5], [0.92, 7.19, 5.54], [8.04, 4.76, 4.75], [2.92, 8.37, 11.08], [3.11, 5.81, 13.94], [2.09, 13.33, 12.97]], "Si": [[6.02, 1.69, 4.2], [2.16, 10.3, 10.12], [12.12, 6.06, 4.51], [3.95, 6.82, 3.13], [3.38, 0.42, 14.29], [3.47, 13.96, 11.24], [12.27, 3.11, 12.77], [3.03, 7.91, 5.0], [7.85, 10.0, 12.52], [2.53, 7.25, 1.31], [1.07, 5.76, 12.82], [10.72, 12.33, 9.43], [7.57, 6.6, 12.53], [3.31, 10.14, 4.39], [13.78, 9.63, 9.55], [9.66, 9.11, 13.72], [1.26, 3.42, 12.57], [4.43, 9.98, 2.33], [6.48, 3.38, 5.77], [10.65, 1.4, 13.01], [13.36, 4.08, 4.36], [1.29, 6.78, 10.71], [0.29, 6.87, 1.82], [2.08, 3.34, 2.41]], "Te": [[6.09, 8.1, 2.78], [8.16, 8.37, 6.77], [1.11, 13.02, 6.29], [5.99, 3.2, 2.13], [9.19, 13.08, 7.49], [1.82, 5.0, 9.06], [11.9, 10.59, 6.19], [0.77, 3.18, 5.97], [5.95, 8.48, 13.0], [13.57, 7.18, 13.88], [4.23, 11.78, 10.1], [2.62, 1.23, 9.5], [10.69, 13.02, 3.48], [5.78, 11.97, 1.64], [11.61, 10.12, 12.49], [7.93, 12.46, 13.04], [9.76, 9.63, 1.87], [9.16, 1.38, 10.99], [10.73, 2.16, 6.31], [9.14, 1.95, 0.71], [2.75, 9.58, 0.48], [8.04, 10.39, 10.03], [5.07, 11.24, 5.82], [7.14, 2.56, 8.08], [13.96, 1.05, 0.84], [10.53, 5.88, 2.57], [12.76, 13.89, 9.06], [5.25, 0.85, 12.62], [6.64, 4.4, 13.11], [1.44, 12.59, 2.06], [4.11, 4.14, 5.93]]}}, "density": {"method": "The volume that VASP's r²SCAN+rVV10 gave after the learned potential's quench.", "known_error": "It was about 4% under the measured density in 32 chalcogenide glasses and films.", "g_per_cm3": 4.52}, "thermal_conductivity": {"method": "Calculated by the harmonic theory of Allen and Feldman, in r²SCAN+rVV10 without spin, by our plane-wave PAW DFT code. That relaxed the cell's atoms again at its volume, to 0.003 eV/Å, and found its force constants by perturbation theory, at 300 eV and Γ. They were interpolated to 4×4×4 wavevectors. The long-ranged forces of the Born charges are left out in this cell, where the filled and empty levels at that k-point, which may be a defect's, lie within 0.5 eV, and the levels there are smeared by 0.05 eV. A mode's diffusivity sums its couplings to the others by the heat flux, and we gave that sum's delta function a Gaussian's standard deviation of 0.43 meV, which is four spacings of the lower half of the modes. The modes have Bose–Einstein statistics, and the structure is frozen at every temperature. Anharmonicity, the long free paths of sound waves, any electrons' heat and a film's interfaces are left out.", "known_error": "It usually reads low, and it failed its check on changes. For about 35 chalcogenide glasses and films at room temperature, it gave a median of about 0.75 of the measured value, and 0.6 to 1.15 for eight in ten. Most bulk selenides read about 0.7, as did Ge₂Sb₂Te₅, the best-measured film, while one laboratory's films and two Te-rich glasses mostly read high. It followed the changes among bulk Ge–Ga–Se glasses, but among like tellurides it did worse than assuming none. Other temperatures are unchecked, and many such glasses soften or crystallise below 600 K.", "at_300_k_w_per_m_k": 0.154, "along_x_y_and_z_at_300_k_w_per_m_k": [0.127, 0.188, 0.146], "by_temperature_w_per_m_k": {"100 K": 0.139, "150 K": 0.147, "200 K": 0.151, "250 K": 0.153, "300 K": 0.154, "400 K": 0.155, "500 K": 0.155, "600 K": 0.156}}, "run_times": ["r²SCAN+rVV10 relaxation, perturbation theory and Allen–Feldman sums in our DFT code (100 atoms): 819 s on 16 vCPUs (AMD EPYC)."]}